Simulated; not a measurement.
{"material": "amorphous Ge₂₇Se₅₇S₁₆", "family": "infrared chalcogenide glasses", "design": {"base": "Se", "second": "S", "second_percent": 16, "third": "Ge", "third_percent": 27, "fourth": null, "fourth_percent": 0}, "nominal_atomic_percent": {"Ge": 27.0, "S": 16.0, "Se": 57.0}, "method": "One cell of this glass, which learned potentials quenched from the melt and DFT then relaxed. One cell's values scatter about the glass's. The melts were cooled under a load, which was chosen to bring six trial glasses near their measured densities. So fast a quench leaves more disorder than a real glass has, and the composition may really crystallise or unmix. VASP then calculated the cells in r²SCAN+rVV10 at one k-point, without spin. A cell counts as relaxed if no force is over 0.15 eV/Å. A learned potential proposes how the ions follow a strain or a field, and directions in which it slides are pinned. That can leave one cell's modulus a fifth too high. The moduli are Voigt's averages, an upper bound. Neighbours are counted within 0.4 Å of the sum of their covalent radii but not across four-membered rings, and their means are over the atoms. The mean bond length averages each kind of bond's median. The formation energy is from the elements' crystals and molecules, whose runs had their own cutoff and k-meshes, with no correction. The electrons' responses are plain r²SCAN's. The spectrum is of independent electrons on a finer mesh, with the empty bands raised by HSE06's shift. Tauc's line is fitted where α is 100,000 to 400,000 per cm. The index is at 1550 nm, from that spectrum alone. The index leaves out the defects' absorption, below the Tauc gap or under 0.25 eV in r²SCAN. A nearly gapless cell's index can be a fifth from the others'.", "check_against_measurements": {"summary": "Against measurements on chalcogenide films and glasses, this method's mean error, and its root-mean-square error in a change, were: density 3% low and 4% (32 cases, and 1 with no value); Young's modulus 14% low and 20% (32 cases); index 7% high and 11% (18 cases); dielectric constant κ 4% high and 24% (8 cases, and 2 with no value); Tauc gap 22% low and 29% (27 cases). Over amorphous materials of all sorts, they were 1% high and 2% for 50 bond lengths, and 1% high and 13% for 53 coordination numbers. Between like materials the Tauc gap did no better than predicting no change. There were too few cases to judge dielectric constant κ. No formation energy or thermal conductivity was compared.", "properties": {"density": {"bar": "met", "least_change_taken_as_resolved": "10%"}, "Young's modulus": {"bar": "missed, with an error in a change of 20%, against a bar of 13% and 44% for predicting no change", "least_change_taken_as_resolved": "22%"}, "refractive index": {"bar": "missed, with an error in a change of 11%, against a bar of 3.5% and 22% for predicting no change", "least_change_taken_as_resolved": "13%"}, "mean bond length": {"bar": "missed, with an error in a change of 2.7% among films, against a bar of 2% and 22% for predicting no change", "least_change_taken_as_resolved": "4%"}, "mean coordination number": {"bar": "missed, with an error in a change of 13% (15% among films), against a bar of 10% and 69% for predicting no change", "least_change_taken_as_resolved": "17%"}}, "failed": {"Tauc gap, between like materials": "an error in a change of 29%, against a bar of 9% and 24% for predicting no change"}}, "atoms_in_the_cell": {"Ge": 27, "S": 16, "Se": 57}, "density_g_per_cm3": 3.758, "youngs_modulus_gpa": 11.633, "mean_coordination": 2.54, "mean_bond_length_angstrom": 2.341, "formation_energy_ev_per_atom": -0.168, "bulk_modulus_gpa": 11.251, "shear_modulus_gpa": 4.381, "failures": [], "structure_from_the_learned_potential": {"cubic_cell_side_angstrom": 14.466, "positions_angstrom": {"Ge": [[7.596, 12.641, 8.132], [10.535, 1.868, 5.535], [6.558, 5.501, 9.049], [10.137, 0.169, 2.169], [1.54, 2.764, 3.304], [10.672, 10.944, 9.021], [7.673, 6.526, 12.075], [12.32, 3.68, 7.257], [2.186, 9.329, 6.782], [4.204, 1.553, 4.079], [5.133, 13.991, 12.42], [13.523, 8.591, 8.364], [4.669, 14.279, 7.011], [6.559, 7.516, 0.3], [3.793, 6.935, 7.814], [7.77, 1.991, 3.607], [9.425, 13.75, 11.022], [12.698, 12.575, 0.117], [9.176, 10.677, 5.792], [14.096, 5.238, 9.202], [0.85, 10.377, 3.648], [14.014, 4.212, 1.833], [12.884, 8.895, 4.682], [12.977, 7.317, 0.44], [2.491, 13.969, 9.736], [0.454, 13.792, 12.304], [14.35, 5.084, 12.78]], "S": [[8.584, 8.032, 13.305], [13.813, 2.457, 3.208], [0.386, 7.282, 9.615], [0.918, 11.604, 11.992], [5.749, 9.451, 13.966], [9.367, 3.338, 2.735], [3.214, 6.034, 9.866], [14.234, 12.996, 1.704], [1.631, 4.792, 2.39], [5.352, 12.454, 8.081], [0.272, 8.207, 3.594], [12.881, 14.212, 13.077], [0.397, 10.272, 7.797], [11.147, 10.952, 6.855], [5.06, 14.094, 4.819], [8.302, 1.881, 5.776]], "Se": [[2.669, 2.812, 5.384], [2.754, 1.012, 2.302], [6.412, 8.639, 4.576], [11.57, 1.46, 7.629], [8.32, 12.311, 12.618], [9.967, 1.283, 12.212], [3.58, 3.041, 8.342], [8.406, 4.075, 9.323], [0.208, 4.036, 7.243], [10.449, 12.726, 0.828], [12.64, 10.528, 13.414], [6.438, 1.017, 13.761], [9.399, 5.116, 11.224], [3.757, 9.074, 0.418], [2.362, 14.103, 7.382], [0.314, 0.261, 10.151], [11.386, 0.095, 4.181], [6.249, 12.041, 11.613], [9.805, 10.475, 3.525], [4.2, 0.856, 10.69], [12.541, 7.46, 6.552], [8.22, 12.836, 5.866], [11.231, 4.118, 5.22], [10.21, 2.247, 1.003], [8.326, 10.649, 9.25], [7.823, 14.333, 2.602], [11.837, 9.339, 0.886], [0.905, 7.507, 0.64], [12.274, 5.787, 2.155], [12.428, 6.502, 12.744], [2.101, 7.01, 6.188], [1.979, 0.469, 13.736], [7.778, 2.186, 12.276], [2.801, 10.702, 4.957], [7.125, 6.548, 3.742], [5.654, 5.741, 6.923], [1.249, 11.375, 1.508], [11.457, 12.874, 10.155], [5.5, 2.069, 7.416], [2.731, 11.778, 10.696], [5.96, 5.609, 13.401], [11.883, 9.15, 10.005], [4.538, 4.322, 10.176], [4.622, 7.508, 1.959], [0.381, 3.79, 10.89], [8.332, 7.056, 1.82], [10.784, 8.343, 3.622], [13.315, 11.216, 4.571], [5.784, 3.156, 3.33], [6.762, 7.548, 10.093], [1.717, 6.53, 13.12], [3.579, 13.28, 14.083], [8.03, 0.155, 9.32], [11.746, 5.211, 8.985], [4.041, 9.225, 8.276], [13.956, 3.214, 14.168], [7.693, 8.941, 6.515]]}}, "structure_relaxed_by_dft": {"cubic_cell_side_angstrom": 14.553, "positions_angstrom": {"Ge": [[7.633, 12.705, 8.219], [10.641, 1.814, 5.521], [6.643, 5.675, 9.172], [10.211, 0.11, 2.139], [1.588, 2.754, 3.293], [10.721, 10.998, 9.075], [7.785, 6.606, 12.297], [12.42, 3.649, 7.254], [2.145, 9.381, 6.801], [4.266, 1.543, 4.119], [5.166, 14.06, 12.505], [13.544, 8.625, 8.36], [4.724, 14.402, 7.109], [6.289, 7.433, 0.434], [3.818, 7.017, 7.869], [7.86, 1.957, 3.619], [9.449, 13.769, 11.112], [12.815, 12.608, 0.138], [9.22, 10.746, 5.874], [14.102, 5.273, 9.234], [0.814, 10.387, 3.64], [14.13, 4.271, 1.84], [12.913, 8.917, 4.66], [13.073, 7.369, 0.467], [2.543, 14.149, 9.839], [0.479, 13.888, 12.394], [14.409, 5.19, 12.852]], "S": [[8.826, 8.073, 13.443], [13.942, 2.443, 3.142], [0.317, 7.318, 9.627], [0.985, 11.722, 12.028], [5.917, 9.374, 13.953], [9.486, 3.274, 2.737], [3.183, 6.048, 9.885], [14.382, 13.038, 1.709], [1.675, 4.805, 2.406], [5.371, 12.54, 8.151], [0.268, 8.194, 3.676], [12.974, 14.25, 13.177], [0.311, 10.313, 7.738], [11.216, 11.037, 6.909], [5.142, 14.196, 4.92], [8.411, 1.909, 5.793]], "Se": [[2.709, 2.8, 5.394], [2.83, 0.983, 2.326], [6.44, 8.753, 4.596], [11.683, 1.422, 7.627], [8.321, 12.317, 12.671], [10.027, 1.184, 12.344], [3.724, 3.187, 8.354], [8.392, 4.135, 9.484], [0.221, 4.035, 7.323], [10.537, 12.746, 0.807], [12.789, 10.557, 13.528], [6.524, 0.944, 13.847], [9.454, 5.205, 11.323], [3.773, 9.192, 0.136], [2.414, 14.303, 7.481], [0.358, 0.338, 10.263], [11.477, 0.053, 4.152], [6.224, 12.076, 11.701], [9.859, 10.546, 3.593], [4.267, 0.911, 10.804], [12.507, 7.52, 6.552], [8.3, 12.931, 5.964], [11.376, 4.052, 5.183], [10.247, 2.186, 0.971], [8.365, 10.692, 9.301], [7.908, 14.365, 2.651], [11.926, 9.402, 0.918], [0.914, 7.497, 0.67], [12.378, 5.841, 2.194], [12.461, 6.578, 12.873], [2.126, 7.061, 6.212], [2.0, 0.481, 13.822], [7.86, 2.13, 12.36], [2.736, 10.785, 4.987], [7.069, 6.658, 3.708], [5.783, 5.962, 7.017], [1.297, 11.405, 1.514], [11.495, 12.897, 10.262], [5.58, 2.112, 7.454], [2.792, 11.93, 10.718], [6.025, 5.549, 13.491], [11.964, 9.214, 10.044], [4.61, 4.444, 10.263], [4.455, 7.756, 1.957], [0.302, 3.873, 10.955], [8.249, 7.17, 1.709], [10.784, 8.391, 3.615], [13.318, 11.242, 4.448], [5.863, 3.131, 3.357], [6.773, 7.648, 10.338], [1.7, 6.63, 13.174], [3.578, 13.351, 14.146], [8.067, 0.133, 9.421], [11.759, 5.192, 8.95], [3.941, 9.313, 8.373], [14.054, 3.309, 14.243], [7.7, 9.03, 6.559]]}}, "run_times": ["melt and quench on a learned NEP in LAMMPS, and an anneal on PET-MAD-S 1.6, 6 runs (100 atoms): 927 to 976 s each on 4 vCPUs (AMD EPYC).", "r²SCAN+rVV10 relaxation in VASP, 6 runs (100 atoms): 501 to 2,202 s each on 16 vCPUs (AMD EPYC, Intel Xeon).", "r²SCAN response to a field in VASP, 4 runs (100 atoms): 1,347 to 2,800 s each on 16 vCPUs (AMD EPYC).", "r²SCAN+rVV10 force constants in VASP, 4 runs (100 atoms): 714 to 1,052 s each on 16 vCPUs (AMD EPYC).", "r²SCAN+rVV10 elastic constants in VASP, 6 runs (100 atoms): 889 to 2,300 s each on 16 vCPUs (AMD EPYC, Intel Xeon).", "HSE06 levels in VASP, 4 runs (100 atoms): 203 to 416 s each on 16 vCPUs (AMD EPYC).", "r²SCAN optical spectrum in VASP, 4 runs (100 atoms): 730 to 1,051 s each on 16 vCPUs (AMD EPYC)."]}